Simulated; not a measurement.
{"material": "amorphous SiO₂/largely crystalline HfO₂ with an oxide layer of 75% Al and 25% Sr", "family": "dipole layers between amorphous silica and largely crystalline hafnia", "design": {"dopant": "Al", "codopant": "Sr", "share": 25}, "added_cations_1e14_per_cm2": {"Al": 5.44, "Sr": 1.81}, "method": "Learned potentials made this structure. NEP89 quenched the two films, and PET-MAD relaxed them, and then, with every mass set to 25 u, melted the middle of the stack at 5000 K, held it at 3200 K for 4.5 ps, cooled it to 1400 K in 9 ps and then to 100 K, and relaxed it. r²SCAN at 500 eV (PAW, Γ point, dipole correction) then relaxed it for up to 12 steps, towards 0.12 eV/Å. Atoms tagged 0 stayed where the potentials put them, and those tagged 2 moved as one body. The undoped stacks' and crystalline oxides' values were calculated beforehand in the DFT code, with the same PAW files. A threshold shift is the vacuum step of a blank, which is the same stack with a layer of HfO₂, less this stack's.", "check_against_measurements": "This method missed its check: for six elements, differences between mean shifts were 0.32 V off, where 0.25 was allowed and predicting no change gives 0.44. That supports a large change's direction, and not its size. The other quantities are unchecked. Measured with Al alone, in other stacks: +40 mV for each 10¹⁴/cm² (Suarez-Segovia et al., IEEE Electron Device Letters), and +0.12 V for 0.56 nm of its oxide (Zheng et al., IEEE Transactions on Electron Devices, 2022). Measured with Sr alone, in other stacks: the most negative of five caps of unknown dose (Kirsch et al., Applied Physics Letters, 2008), whose shifts were 0.25 to 0.6 V in size (Sivasubramani et al., VLSI Symposium 2007).", "limits": "There is no silicon channel, gate metal or fixed charge, and the layer was put at the interface by hand. The potentials have no explicit long-range electrostatics. PET-MAD's energies favour large dipoles more than r²SCAN's do, so it probably exaggerates differences between layers. The slab's free faces can set its gap. The melt's height is fixed by an assumed volume for each oxide, which the added thickness mostly repeats.", "note": "This is one small glass. Its step scatters from glass to glass by 0.6 to 1.2 V, depending on the layer, so only the mean of many is a prediction. A state's shares are as the DFT code divides it among the atoms, and another division would give other shares.", "zero_of_the_shifts": "The blank only adds HfO₂ to HfO₂, which should shift nothing, yet its vacuum step lies 0.26 ± 0.05 V from that of the stack with no layer, for an unknown cause. So the zero of these shifts is unsure by about that much, and those from the blank were mostly more negative than the measured ones. This layer's mean shift is negative from the blank and positive from the stack with no layer, so the calculation doesn't show which way it moves a threshold.", "threshold_shift_of_all_cells_V": {"mean": -0.218, "standard_error": 0.081, "cells": 128, "mean_from_the_stack_with_no_layer": 0.046}, "r2SCAN": {"vacuum_step_hafnia_less_silica_eV": -1.324, "slab_gap_eV": 4.312, "highest_filled_state_shares": {"O": 0.95, "Si": 0.0, "Hf": 0.03, "Al": 0.02, "Sr": 0.0}, "lowest_empty_state_shares": {"O": 0.4, "Si": 0.0, "Hf": 0.6, "Al": 0.0, "Sr": 0.0}, "threshold_shift_V": -0.302, "largest_force_left_eV_per_angstrom": 0.078, "dopants": {"Al": {"effective_coordination_number": 3.89, "oxygen_bond_angstrom": 1.766, "share_of_its_oxygens_on_Si": 0.47, "share_of_its_oxygens_on_Hf": 0.42}, "Sr": {"effective_coordination_number": 6.4, "oxygen_bond_angstrom": 2.597, "share_of_its_oxygens_on_Si": 0.57, "share_of_its_oxygens_on_Hf": 0.36}}, "Si_O_Si_bridges": 42, "oxygens_on_one_Si": 12, "O_O_bonds": 0}, "structure_from_the_learned_potentials": {"cell_angstrom": [10.5, 10.5, 29.0], "elements": "O O O Si O Si Si Si O O O O O O Si O Si Si O O O O O O Si O Si O O Si Si Si O Si O O O Si Si O O O O O O O O Si O O O Si O Si O O O O O O Si O Si O Si O Si O Si O Si O O O O O O O Hf O O O O O O Hf Hf Hf O Hf O Hf O O Hf O O O O O O O O O O Hf O O Hf O O O O Hf O Hf Hf O O O O Hf O Hf O O Hf O O O Hf Hf O O Hf Hf Hf Hf O Hf Hf O O Hf O Al O Al O Sr Al O Sr Al Al Al O O O O O O O", "tags": "1010001111111110011110001100010101011111001110111010111000000010011100001121121121221222111112221212112112221122111122222121122111112122222122211111111111111111111", "positions_angstrom": [[3.827, 7.685, 11.044], [4.009, 0.845, 6.017], [2.081, 2.991, 15.005], [4.506, 9.771, 6.132], [3.148, 3.468, 6.484], [2.521, 4.906, 7.081], [3.343, 4.885, 10.012], [9.047, 2.992, 9.51], [2.064, 9.708, 11.89], [9.399, 8.668, 10.595], [5.232, 1.677, 14.052], [1.082, 4.02, 12.827], [2.226, 5.7, 10.809], [10.196, 9.441, 13.152], [4.832, 2.619, 12.759], [4.399, 2.02, 8.377], [7.486, 9.611, 6.323], [3.95, 2.029, 9.952], [3.799, 3.909, 13.12], [2.867, 0.882, 10.253], [4.994, 9.6, 13.176], [7.993, 0.663, 6.182], [10.472, 0.589, 6.566], [8.596, 8.468, 5.909], [2.192, 0.76, 11.722], [6.177, 7.208, 11.839], [9.773, 7.464, 6.465], [3.448, 8.718, 5.42], [9.188, 4.302, 8.594], [2.323, 4.112, 13.896], [3.411, 1.947, 7.079], [7.423, 6.48, 12.734], [0.634, 7.739, 5.575], [0.1, 2.944, 12.082], [2.069, 1.305, 7.738], [0.793, 1.49, 12.095], [1.825, 7.382, 12.727], [2.397, 6.393, 16.196], [2.215, 7.291, 11.16], [7.738, 3.009, 10.47], [2.666, 6.396, 6.372], [0.243, 10.16, 8.962], [7.735, 9.95, 12.194], [3.065, 3.348, 10.258], [9.081, 2.993, 12.738], [9.349, 5.873, 6.392], [5.764, 9.722, 10.132], [9.021, 8.983, 12.177], [1.322, 7.925, 9.996], [8.902, 1.745, 8.46], [5.05, 2.07, 11.175], [9.834, 4.478, 7.106], [4.844, 5.339, 10.506], [7.744, 3.6, 11.983], [10.341, 3.146, 10.482], [1.863, 9.152, 7.261], [10.144, 7.732, 8.042], [6.03, 9.548, 5.55], [9.42, 3.087, 6.3], [0.948, 4.583, 7.254], [9.185, 1.55, 6.86], [3.348, 5.159, 8.438], [5.175, 6.918, 10.533], [7.209, 9.273, 7.886], [2.166, 7.961, 6.146], [6.385, 3.392, 12.83], [10.485, 8.606, 9.402], [7.918, 5.209, 11.895], [1.078, 0.036, 7.622], [4.611, 9.432, 7.729], [5.838, 8.989, 8.684], [5.655, 7.423, 9.072], [1.169, 7.413, 16.439], [0.53, 7.647, 19.932], [1.63, 4.206, 23.527], [4.578, 3.792, 16.179], [3.778, 7.319, 16.182], [4.069, 0.697, 23.577], [9.985, 0.941, 17.926], [5.784, 4.172, 19.839], [1.666, 2.46, 21.57], [6.914, 6.165, 14.258], [1.629, 0.706, 23.523], [6.882, 7.701, 23.528], [0.489, 0.814, 19.801], [5.507, 4.201, 22.054], [0.259, 4.203, 22.052], [8.175, 5.95, 23.152], [5.68, 2.336, 18.011], [7.174, 2.36, 19.358], [8.184, 7.769, 18.967], [1.602, 5.845, 19.439], [5.279, 6.023, 18.118], [4.072, 4.199, 23.578], [5.507, 0.699, 22.055], [9.32, 0.702, 23.579], [8.817, 7.58, 16.02], [1.668, 9.451, 21.569], [2.924, 9.595, 17.713], [9.323, 4.201, 23.577], [8.379, 2.279, 17.446], [7.65, 5.58, 17.392], [9.638, 2.454, 21.762], [3.106, 2.393, 17.839], [8.247, 4.127, 19.366], [8.173, 9.449, 23.153], [9.643, 9.454, 21.764], [4.39, 2.449, 21.764], [7.05, 9.374, 19.485], [8.942, 4.519, 15.636], [6.917, 5.952, 21.568], [9.641, 5.952, 21.758], [2.936, 7.644, 19.388], [4.42, 4.178, 18.193], [5.758, 7.715, 19.905], [9.334, 4.144, 17.58], [8.172, 2.451, 23.154], [4.392, 9.448, 21.761], [6.918, 9.446, 21.571], [6.882, 4.203, 23.524], [1.631, 7.7, 23.521], [4.372, 0.698, 18.35], [1.668, 5.948, 21.565], [9.892, 7.622, 17.607], [8.241, 0.496, 19.201], [4.392, 5.949, 21.761], [0.256, 0.705, 22.054], [5.604, 9.495, 17.968], [2.994, 0.669, 19.741], [0.734, 0.551, 16.432], [1.659, 9.396, 19.458], [1.784, 2.564, 19.491], [9.323, 7.7, 23.574], [5.75, 0.672, 19.936], [0.259, 7.7, 22.049], [5.51, 7.699, 22.054], [2.923, 5.948, 23.15], [2.922, 2.451, 23.153], [4.072, 7.698, 23.578], [6.99, 5.914, 19.299], [2.923, 9.448, 23.152], [6.915, 2.45, 21.571], [6.879, 0.7, 23.524], [4.39, 7.832, 18.092], [2.613, 5.452, 17.532], [1.342, 8.997, 13.278], [0.376, 2.762, 17.984], [2.196, 10.192, 16.162], [10.46, 5.763, 18.135], [6.794, 2.985, 15.44], [8.053, 6.067, 15.68], [8.596, 7.533, 12.792], [4.25, 7.305, 13.766], [3.344, 2.55, 16.055], [4.022, 0.297, 14.075], [6.082, 9.751, 11.829], [0.559, 4.182, 20.04], [0.022, 9.423, 18.205], [3.029, 4.236, 19.671], [2.426, 5.566, 14.743], [3.241, 1.36, 12.837], [3.695, 0.781, 15.9], [2.505, 9.549, 14.536]]}, "structure_after_r2SCAN": {"cell_angstrom": [10.5, 10.5, 29.0], "elements": "O O O Si O Si Si Si O O O O O O Si O Si Si O O O O O O Si O Si O O Si Si Si O Si O O O Si Si O O O O O O O O Si O O O Si O Si O O O O O O Si O Si O Si O Si O Si O Si O O O O O O O Hf O O O O O O Hf Hf Hf O Hf O Hf O O Hf O O O O O O O O O O Hf O O Hf O O O O Hf O Hf Hf O O O O Hf O Hf O O Hf O O O Hf Hf O O Hf Hf Hf Hf O Hf Hf O O Hf O Al O Al O Sr Al O Sr Al Al Al O O O O O O O", "tags": "1010001111111110011110001100010101011111001110111010111000000010011100001121121121221222111112221212112112221122111122222121122111112122222122211111111111111111111", "positions_angstrom": [[3.813, 7.556, 11.004], [4.009, 0.845, 6.017], [2.094, 2.662, 14.898], [4.506, 9.771, 6.132], [3.148, 3.468, 6.484], [2.521, 4.906, 7.081], [3.34, 4.777, 9.988], [9.035, 2.98, 9.487], [1.938, 9.498, 11.759], [9.486, 8.616, 10.622], [5.244, 1.365, 13.902], [1.075, 3.792, 12.771], [2.212, 5.572, 10.774], [10.184, 9.262, 13.238], [4.868, 2.399, 12.688], [4.399, 2.02, 8.377], [7.486, 9.611, 6.323], [3.913, 1.923, 9.924], [3.797, 3.632, 13.04], [2.855, 0.745, 10.189], [5.027, 9.279, 13.126], [7.993, 0.663, 6.182], [10.472, 0.589, 6.566], [8.596, 8.468, 5.909], [2.145, 0.551, 11.632], [6.209, 7.119, 11.755], [9.773, 7.464, 6.465], [3.448, 8.718, 5.42], [9.188, 4.302, 8.594], [2.326, 3.805, 13.81], [3.411, 1.947, 7.079], [7.429, 6.333, 12.652], [0.634, 7.739, 5.575], [0.077, 2.758, 12.015], [2.069, 1.305, 7.738], [0.748, 1.298, 11.975], [1.774, 7.182, 12.643], [2.431, 6.032, 16.07], [2.194, 7.169, 11.084], [7.708, 2.918, 10.414], [2.666, 6.396, 6.372], [0.243, 10.16, 8.962], [7.754, 9.78, 12.242], [3.029, 3.244, 10.22], [9.06, 2.798, 12.668], [9.349, 5.873, 6.392], [5.793, 9.692, 10.142], [9.053, 8.835, 12.198], [1.358, 7.806, 9.879], [8.902, 1.745, 8.46], [5.031, 1.938, 11.108], [9.834, 4.478, 7.106], [4.849, 5.236, 10.481], [7.731, 3.44, 11.942], [10.333, 3.081, 10.445], [1.863, 9.152, 7.261], [10.144, 7.732, 8.042], [6.03, 9.548, 5.55], [9.42, 3.087, 6.3], [0.948, 4.583, 7.254], [9.185, 1.55, 6.86], [3.348, 5.159, 8.438], [5.166, 6.82, 10.477], [7.209, 9.273, 7.886], [2.166, 7.961, 6.146], [6.394, 3.18, 12.806], [10.528, 8.587, 9.391], [7.889, 5.045, 11.829], [1.078, 0.036, 7.622], [4.611, 9.432, 7.729], [5.838, 8.989, 8.684], [5.655, 7.423, 9.072], [1.224, 7.061, 16.347], [0.53, 7.178, 19.705], [1.652, 3.736, 23.317], [4.617, 3.381, 16.018], [3.821, 6.927, 16.04], [4.091, 0.226, 23.367], [10.002, 0.503, 17.721], [5.809, 3.699, 19.643], [1.687, 1.989, 21.36], [6.888, 5.965, 14.144], [1.651, 0.236, 23.313], [6.904, 7.23, 23.318], [0.507, 0.372, 19.595], [5.529, 3.73, 21.844], [0.281, 3.732, 21.842], [8.197, 5.479, 22.942], [5.716, 1.88, 17.809], [7.199, 1.906, 19.16], [8.195, 7.294, 18.804], [1.618, 5.386, 19.236], [5.29, 5.586, 17.959], [4.094, 3.728, 23.368], [5.528, 0.228, 21.845], [9.342, 0.231, 23.369], [8.829, 7.154, 15.903], [1.689, 8.98, 21.359], [2.969, 9.162, 17.54], [9.345, 3.73, 23.367], [8.396, 1.831, 17.241], [7.63, 5.111, 17.21], [9.66, 1.983, 21.552], [3.132, 1.972, 17.668], [8.266, 3.673, 19.16], [8.195, 8.978, 22.943], [9.665, 8.984, 21.554], [4.412, 1.978, 21.554], [7.078, 8.925, 19.283], [8.911, 4.117, 15.432], [6.939, 5.481, 21.358], [9.663, 5.481, 21.548], [2.95, 7.206, 19.216], [4.446, 3.744, 18.024], [5.772, 7.277, 19.712], [9.343, 3.704, 17.371], [8.194, 1.98, 22.944], [4.414, 8.977, 21.551], [6.94, 8.975, 21.36], [6.904, 3.732, 23.314], [1.653, 7.229, 23.311], [4.405, 0.26, 18.157], [1.69, 5.477, 21.355], [9.92, 7.183, 17.473], [8.259, 0.037, 18.988], [4.414, 5.478, 21.551], [0.278, 0.234, 21.844], [5.642, 9.053, 17.771], [3.018, 0.218, 19.545], [0.78, 0.12, 16.261], [1.681, 8.953, 19.253], [1.794, 2.116, 19.287], [9.345, 7.229, 23.364], [5.778, 0.212, 19.735], [0.281, 7.23, 21.839], [5.532, 7.228, 21.844], [2.945, 5.478, 22.94], [2.944, 1.98, 22.943], [4.094, 7.228, 23.368], [7.008, 5.462, 19.113], [2.945, 8.977, 22.942], [6.937, 1.979, 21.361], [6.901, 0.229, 23.314], [4.424, 7.402, 17.951], [2.648, 5.038, 17.359], [1.321, 8.778, 13.202], [0.384, 2.32, 17.788], [2.25, 9.785, 16.017], [10.493, 5.298, 17.904], [6.853, 2.508, 15.321], [8.035, 5.669, 15.527], [8.635, 7.342, 12.706], [4.243, 6.993, 13.656], [3.377, 2.159, 15.895], [4.036, -0.02, 13.939], [6.133, 9.485, 11.818], [0.568, 3.73, 19.829], [0.028, 8.995, 18.034], [3.044, 3.788, 19.49], [2.421, 5.259, 14.612], [3.205, 1.053, 12.763], [3.742, 0.399, 15.763], [2.566, 9.208, 14.389]]}, "run_times": ["melt and quench of 2 cells with the learned potential PET-MAD, 64 runs (163 atoms): 3,071 to 5,896 s each on 4 vCPUs (AMD EPYC, Intel Xeon).", "r²SCAN relaxation, 128 runs (163 atoms): 116 to 960 s each on 16 vCPUs (AMD EPYC, Intel Xeon).", "HSE06 single point, 4 runs (163 atoms): 497 to 855 s each on 16 vCPUs (AMD EPYC, Intel Xeon)."]}